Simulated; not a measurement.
{"formula": "NiCu2Au", "space_group": "I4/mmm", "property": "electric field gradients and quadrupole couplings", "method": {"name": "r²SCAN", "program": "our DFT code", "known_error": "These runs use's own PAW data, which differ from the ground state's."}, "notes": ["The gradients are for atoms at rest. Vzz is the tensor's principal value of largest size. A coupling is the size of eQVzz/h, for the isotope's tabulated quadrupole moment Q (Stone, IAEA, INDC(NDS)-0833, 2021).", "Spin–orbit coupling is left out, which can move the gradients at and beside Au. In our tests it moved some heavy elements' by next to nothing, and Bi's in Bi₂Se₃ by over half."], "caution": "Some of these results are doubtful; see the notes after them.", "structure": {"cell": {"a": 3.736, "c": 7.28}, "sites": [["Ni", "2a", 0, 0, 0], ["Cu", "4d", 0, 0.5, 0.25], ["Au", "2b", 0, 0, 0.5]], "relaxed_in": "r²SCAN", "starting_structure": "a calculated one from the Alexandria database"}, "values": {"sites": {"Ni": {"Vzz_1e21_V_per_m2": 0.53, "asymmetry": 0.0, "isotope": "61Ni", "quadrupole_coupling_size_MHz": 2.09, "highest_NQR_line_MHz": 1.05}, "Cu": {"Vzz_1e21_V_per_m2": -0.92, "asymmetry": 0.0, "isotope": "63Cu", "quadrupole_coupling_size_MHz": 4.91, "highest_NQR_line_MHz": 2.45}, "Au": {"Vzz_1e21_V_per_m2": 5.48, "asymmetry": 0.0, "Vzz_axis": "along c", "isotope": "197Au", "quadrupole_coupling_size_MHz": 72.5, "highest_NQR_line_MHz": 36.2}}}, "ground_state": {"method": "r²SCAN", "program": "our DFT code", "energy_above_hull_meV_per_atom": 55, "magnetic_order": "none"}, "notes_on_the_results": {"notes": ["By Löwdin's projections in our DFT code, Au's d orbitals hold 9.72 electrons, and dxy + dx²−y² − (dxz + dyz)/2 − dz² is −0.01, with z along the axis of Vzz. These counts move charge from anions to cations, so they compare only between sites with like neighbours, and to about 0.03 electron. A positive imbalance makes Vzz more positive, but uneven p orbitals, which aren't counted, often outweigh it.", "The gradient at Au is less sure than the known error says. Those of linear gold(I) were 11 to 38% too small, and those of square-planar gold(III) up to 1.9 mm/s off, most of all where the measured one is near zero.", "The gradient at Ni is less sure than the known error says. In our repeats of gradients over 0.3 × 10²¹ V/m² that passed our other checks, our DFT code's and VASP's sizes differed by over a quarter at 17 of 48 sites of Ni, against 4% of the sites of most other elements.", "At Ni and Cu, a coarser mesh of k-points may change the gradient by up to a quarter, or by 0.04 × 10²¹ V/m² where it is small."]}, "run_times": {"this_property": ["Our DFT code, r²SCAN single point with electric field gradients (4 atoms, 21,296 k-points): 1.9 min on 4 vCPUs (Intel Xeon).", "Our DFT code, r²SCAN single point with electric field gradients on a coarser k-mesh as a check (4 atoms, 7,776 k-points): 78 s on 4 vCPUs (Intel Xeon).", "Our DFT code, r²SCAN single point (4 atoms, 4,500 k-points): 35 s on 4 vCPUs (AMD EPYC).", "Together these used 15 vCPU-minutes."]}}